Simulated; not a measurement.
{"material": "amorphous Al₄₅La₃₂Hf₂₃ oxide", "family": "amorphous high-κ oxides", "design": {"base": "Al", "second": "La", "second_percent": 32, "third": "Hf", "third_percent": 23, "fourth": null, "fourth_percent": 0, "nitrogen": 0}, "nominal_atomic_percent": {"Al": 17.21, "Hf": 8.8, "La": 12.24, "O": 61.76}, "method": "One cell of this glass, which learned potentials quenched from the melt and DFT then relaxed. One cell's values scatter about the glass's. Springs kept the hot anions from pairing. So fast a quench leaves more disorder than a real glass has, and the composition may really crystallise or unmix. VASP then calculated the cells in r²SCAN+rVV10 at one k-point, without spin. A cell counts as relaxed if no force is over 0.15 eV/Å. A learned potential proposes how the ions follow a strain or a field, and directions in which it slides are pinned. That can leave one cell's modulus a fifth too high. The moduli are Voigt's averages, an upper bound. Neighbours are counted within 1.32 times the cation's usual distance to its three nearest anions, and their means are over the cations. The mean bond length averages each kind of bond's median. The formation energy is from the elements' crystals and molecules, whose runs had their own cutoff and k-meshes, with no correction. The electrons' responses are plain r²SCAN's. The spectrum is of independent electrons on a finer mesh, with the empty bands raised by HSE06's shift. Tauc's line is fitted where α is 30,000 to 200,000 per cm, and no gap is given where it ends well below the cells' lowest transitions. The index is at 633 nm, from ε∞ in a finite field, with that spectrum's dispersion.", "check_against_measurements": {"summary": "Against measurements on dense films and bulk glasses of oxides and oxynitrides, this method's mean error, and its root-mean-square error in a change, were: density 1% low and 5% (45 cases); Young's modulus 18% low and 21% (29 cases); index 1% high and 3% (34 cases); dielectric constant κ 3% low and 37% (76 cases); Tauc gap 13% low and 23% (31 cases, and 1 with no value). Over amorphous materials of all sorts, they were 1% high and 2% for 50 bond lengths, and 1% high and 13% for 53 coordination numbers. No formation energy or thermal conductivity was compared.", "properties": {"density": {"bar": "met", "least_change_taken_as_resolved": "12%"}, "Young's modulus": {"bar": "missed, with an error in a change of 21% (23% among films), against a bar of 11% and 64% for predicting no change", "least_change_taken_as_resolved": "26%"}, "refractive index": {"bar": "missed, with an error in a change of 4.1% among films, against a bar of 3.5% and 19% for predicting no change", "least_change_taken_as_resolved": "7%"}, "dielectric constant κ": {"bar": "missed, with an error in a change of 37% (45% among films), against a bar of 15% and 90% for predicting no change", "least_change_taken_as_resolved": "57%"}, "Tauc gap": {"bar": "missed, with an error in a change of 23%, against a bar of 9% and 39% for predicting no change", "least_change_taken_as_resolved": "26%"}, "mean bond length": {"bar": "missed, with an error in a change of 2.7% among films, against a bar of 2% and 22% for predicting no change", "least_change_taken_as_resolved": "4%"}, "mean coordination number": {"bar": "missed, with an error in a change of 13% (15% among films), against a bar of 10% and 69% for predicting no change", "least_change_taken_as_resolved": "17%"}}}, "atoms_in_the_cell": {"Al": 17, "Hf": 9, "La": 13, "O": 63}, "density_g_per_cm3": 5.72, "youngs_modulus_gpa": 111.385, "mean_coordination": 5.667, "mean_bond_length_angstrom": 2.184, "formation_energy_ev_per_atom": -3.533, "static_dielectric_constant": 14.992, "refractive_index": 1.891, "tauc_gap_ev": 5.858, "bulk_modulus_gpa": 91.13, "shear_modulus_gpa": 42.963, "electronic_dielectric_constant": 3.493, "hse06_gap_between_levels_at_gamma_ev": 5.408, "failures": [], "structure_from_the_learned_potential": {"cubic_cell_side_angstrom": 11.279, "positions_angstrom": {"Al": [[6.346, 6.517, 9.168], [9.929, 3.119, 10.617], [4.896, 2.236, 5.819], [9.127, 1.837, 7.554], [2.945, 0.786, 0.864], [8.547, 5.984, 11.055], [9.233, 6.523, 8.264], [4.148, 8.514, 7.997], [1.468, 9.703, 7.216], [8.546, 2.208, 1.649], [0.783, 7.528, 8.625], [0.283, 4.051, 1.995], [7.869, 1.997, 4.647], [1.122, 5.547, 10.664], [2.911, 3.068, 3.422], [3.763, 5.796, 4.808], [4.104, 10.536, 5.889]], "Hf": [[9.882, 9.645, 7.642], [6.869, 7.863, 1.41], [8.537, 11.021, 11.11], [0.084, 3.992, 8.075], [9.304, 6.616, 3.378], [11.017, 0.528, 1.969], [5.152, 10.167, 10.992], [10.547, 3.088, 4.43], [3.33, 3.598, 0.173]], "La": [[6.615, 2.865, 10.328], [9.364, 10.214, 4.372], [1.106, 9.508, 11.202], [6.205, 4.462, 2.836], [2.916, 1.261, 8.881], [5.347, 0.686, 3.19], [0.758, 6.3, 5.655], [6.815, 10.92, 7.868], [3.617, 4.879, 8.106], [7.148, 4.401, 6.836], [3.544, 6.699, 1.675], [6.64, 7.72, 5.303], [1.751, 9.343, 3.615]], "O": [[2.11, 1.948, 11.046], [1.71, 0.032, 1.851], [3.075, 10.79, 10.698], [4.896, 9.052, 6.474], [10.702, 1.161, 3.941], [10.588, 10.985, 0.094], [9.458, 4.898, 7.676], [3.466, 2.324, 1.907], [9.511, 0.232, 7.048], [5.2, 0.564, 6.306], [2.342, 8.172, 7.66], [6.231, 4.782, 8.955], [10.773, 7.612, 4.164], [3.698, 2.052, 4.583], [4.881, 9.789, 8.999], [8.709, 1.787, 11.032], [6.311, 2.811, 4.835], [8.109, 5.842, 4.71], [10.48, 2.803, 1.216], [7.472, 0.342, 4.412], [11.245, 4.304, 10.198], [5.749, 6.84, 2.731], [1.025, 7.279, 10.352], [0.19, 9.683, 6.045], [1.028, 5.799, 8.15], [5.375, 5.826, 5.528], [10.929, 9.993, 2.704], [8.573, 4.256, 10.952], [8.893, 0.473, 1.902], [2.721, 10.844, 6.959], [2.069, 8.385, 1.643], [8.013, 8.318, 3.282], [9.004, 2.609, 5.893], [10.545, 4.879, 3.21], [1.144, 3.169, 3.287], [4.894, 4.613, 0.91], [10.517, 7.582, 7.586], [1.428, 4.989, 1.103], [6.792, 2.513, 1.599], [3.891, 10.382, 4.177], [9.563, 6.762, 9.94], [2.82, 7.154, 4.125], [8.675, 2.922, 3.354], [6.58, 0.234, 10.211], [1.839, 3.041, 8.156], [0.104, 3.971, 5.987], [8.31, 9.222, 6.417], [4.77, 7.047, 8.642], [4.986, 8.386, 0.635], [4.628, 0.14, 1.183], [7.519, 6.85, 7.844], [4.323, 2.777, 9.968], [6.954, 6.816, 10.819], [8.517, 6.45, 1.49], [2.684, 5.228, 6.015], [4.863, 3.226, 7.174], [0.51, 9.528, 8.72], [7.205, 9.741, 0.727], [7.463, 2.003, 8.049], [3.78, 4.634, 3.453], [8.784, 10.083, 9.288], [2.808, 5.177, 10.326], [10.166, 2.462, 8.841]]}}, "structure_relaxed_by_dft": {"cubic_cell_side_angstrom": 11.23, "positions_angstrom": {"Al": [[6.275, 6.458, 9.126], [9.875, 3.116, 10.556], [4.859, 2.124, 5.878], [9.082, 1.818, 7.488], [2.96, 0.784, 0.87], [8.501, 5.964, 11.008], [9.185, 6.574, 8.253], [4.12, 8.438, 7.972], [1.495, 9.691, 7.16], [8.488, 2.198, 1.643], [0.8, 7.53, 8.58], [0.295, 4.056, 1.965], [7.808, 2.04, 4.647], [1.131, 5.537, 10.583], [2.907, 3.041, 3.456], [3.768, 5.752, 4.831], [4.13, 10.409, 5.814]], "Hf": [[9.873, 9.64, 7.559], [6.833, 7.819, 1.409], [8.516, 10.979, 11.042], [0.065, 4.005, 8.034], [9.281, 6.627, 3.36], [11.01, 0.602, 1.901], [5.148, 10.116, 10.945], [10.491, 3.113, 4.388], [3.277, 3.587, 0.236]], "La": [[6.586, 2.808, 10.2], [9.324, 10.233, 4.275], [1.099, 9.483, 11.174], [6.171, 4.425, 2.806], [2.937, 1.275, 8.809], [5.302, 0.676, 3.206], [0.788, 6.31, 5.624], [6.788, 10.813, 7.81], [3.62, 4.768, 8.06], [7.246, 4.467, 6.753], [3.52, 6.694, 1.73], [6.602, 7.703, 5.241], [1.69, 9.322, 3.61]], "O": [[2.033, 1.958, 11.089], [1.735, 0.029, 1.879], [3.077, 10.751, 10.664], [4.896, 8.942, 6.455], [10.652, 1.189, 3.889], [10.574, 11.007, 0.043], [9.397, 4.952, 7.651], [3.495, 2.3, 1.954], [9.52, 0.255, 6.914], [5.308, 0.43, 6.099], [2.332, 8.144, 7.593], [6.153, 4.728, 8.808], [10.762, 7.617, 4.119], [3.67, 2.008, 4.615], [4.848, 9.723, 8.958], [8.672, 1.785, 10.976], [6.256, 2.843, 4.95], [8.124, 5.843, 4.732], [10.425, 2.805, 1.215], [7.453, 0.398, 4.322], [11.161, 4.323, 10.163], [5.742, 6.827, 2.803], [1.055, 7.275, 10.301], [0.235, 9.659, 5.971], [1.021, 5.795, 8.126], [5.359, 5.754, 5.603], [10.874, 9.983, 2.601], [8.508, 4.245, 10.873], [8.87, 0.473, 1.879], [2.773, 10.797, 6.878], [1.994, 8.318, 1.661], [7.984, 8.308, 3.254], [8.965, 2.648, 5.864], [10.503, 4.891, 3.172], [1.149, 3.17, 3.259], [4.826, 4.668, 0.952], [10.484, 7.583, 7.548], [1.453, 4.99, 1.084], [6.742, 2.507, 1.575], [3.903, 10.226, 4.11], [9.52, 6.8, 9.93], [2.814, 7.114, 4.175], [8.596, 2.956, 3.336], [6.569, 0.215, 10.153], [1.766, 3.021, 8.158], [0.075, 4.006, 5.95], [8.275, 9.188, 6.368], [4.689, 6.975, 8.653], [4.965, 8.346, 0.669], [4.644, 0.143, 1.177], [7.466, 6.865, 7.84], [4.316, 2.674, 10.091], [6.893, 6.748, 10.771], [8.472, 6.403, 1.491], [2.672, 5.133, 5.997], [4.514, 2.721, 7.42], [0.534, 9.533, 8.658], [7.21, 9.664, 0.694], [7.409, 1.944, 7.96], [3.777, 4.601, 3.478], [8.781, 10.073, 9.202], [2.785, 5.093, 10.225], [10.076, 2.485, 8.78]]}}, "run_times": ["melt and quench on the learned potential PET-MAD-S 1.6 (with VASP's single points, to correct its pressure), 6 runs (102 atoms): 7,310 to 8,682 s each on 4 vCPUs (AMD EPYC).", "r²SCAN+rVV10 relaxation in VASP, 6 runs (102 atoms): 322 to 1,384 s each on 16 vCPUs (AMD EPYC, Intel Xeon).", "r²SCAN response to a field in VASP, 4 runs (102 atoms): 1,237 to 2,569 s each on 16 vCPUs (AMD EPYC, Intel Xeon).", "r²SCAN+rVV10 force constants in VASP, 4 runs (102 atoms): 1,139 to 2,173 s each on 16 vCPUs (AMD EPYC).", "r²SCAN+rVV10 elastic constants in VASP, 6 runs (102 atoms): 1,082 to 4,546 s each on 16 vCPUs (AMD EPYC).", "HSE06 levels in VASP, 4 runs (102 atoms): 302 to 428 s each on 16 vCPUs (AMD EPYC, Intel Xeon).", "r²SCAN optical spectrum in VASP, 4 runs (102 atoms): 592 to 1,239 s each on 16 vCPUs (AMD EPYC)."]}